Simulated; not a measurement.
{"formula": "C12H4F6", "space_group": "C2/c", "property": "lattice thermal conductivity", "of": {"temperature_K": 600}, "method": {"name": "the phonons' Boltzmann equation with three-phonon, four-phonon and isotope scattering, and wave-like tunnelling between branches, on forces from r²SCAN+rVV10", "program": "The DFT code, phono3py 4.13 and FourPhonon 1.3, with our own scripts for the force constants", "known_error": "In our tests near 300 K, some in PBEsol, crystals that were too anharmonic for this method or had imaginary modes came out at 0.3 to 4 times the measured value."}, "notes": ["An element's sites are numbered in the order in which the structure lists them.", "Wavevectors q are in the reciprocal axes of the conventional cell.", "The remaining notes are on the crystal's structure and ground state.", "In a crystal of molecules, the gap in r²SCAN+rVV10 was typically 35 to 45% narrower than by G₀W₀ in our tests."], "caution": "Some of these results are doubtful; see the notes after them.", "values": {"conductivity_W_per_m_K": null}, "structure": {"cell": {"a": 12.866, "b": 6.195, "c": 11.979, "beta": 110.64}, "sites": [["C", "8f", 0.0364, 0.0307, 0.2145], ["C", "8f", 0.0368, 0.197, 0.1362], ["C", "8f", 0.1014, 0.1977, 0.0654], ["C", "8f", 0.1082, 0.1405, 0.7184], ["C", "8f", 0.1678, 0.0187, 0.0729], ["C", "8f", 0.1744, 0.1524, 0.6494], ["H", "8f", 0.097, 0.328, 0.0039], ["H", "8f", 0.2281, 0.2893, 0.6545], ["F", "8f", 0.0332, 0.3623, 0.3744], ["F", "8f", 0.1131, 0.3032, 0.7934], ["F", "8f", 0.2276, 0.0086, 0.0011]], "relaxed_in": "r²SCAN+rVV10", "starting_structure": "a measured one from the Crystallography Open Database"}, "ground_state": {"method": "r²SCAN+rVV10", "program": "dft", "energy_above_hull_meV_per_atom": 293, "magnetic_order": "none"}, "notes_on_the_results": {"notes": ["The conductivity isn't settled, since the calculation gives its phonons a mean width of 13.3% of their frequencies, which is too wide for the method, whose limit is 8%. That width may be the method's error, since the crystal has stiff bonds, with phonons up to 3228 cm⁻¹, and where such bonds swing, as in a molecular ion, this method can overstate four-phonon scattering. Without four-phonon scattering, whose calculated rates are unsure once they are so high, the mean width would be 2.7%. The fitted force constants give no imaginary phonon.", "Much of the heat would pass by tunnelling between modes, which this method overestimates in a crystal of weakly bound layers, chains or molecules. The solution itself came to 1.08 W/(m K), as a mean over directions. That and the figures below may be far off, and count as no values. In our tests, crystals that were too anharmonic mostly came out at 0.4 to 0.9 times their measured conductivities, but CuI at 4 times. The force constants were fitted to the forces in 70 randomly displaced supercells, with Born charges found by perturbation theory with r²SCAN.", "By direction, the solution came to 1.06 W/(m K) along a, 1.45 along b and 1.01 along c, and its principal values are 0.52, 1.28 and 1.45. The lowest lies 33° from the normal to a and b. The lowest isn't settled, since much of it is tunnelling between modes, which this method overestimates across weakly bound layers or chains. The middle principal value, 1.28, may be too high, since 82% of it is tunnelling between modes, which this method overestimates across weakly bound chains or molecules.", "The heat capacity is 2.87 MJ/(m³ K). In displacements as large as classical thermal motion's, the cubic forces are 17% of the harmonic ones. The strongest bonds set that figure, which says little of a loosely held atom. Over all the modes, most of which carry little heat, the phonons' widths are on average 13.3% of their frequencies, and would be 2.7% without four-phonon scattering. Four-phonon collisions make 34% of the scattering of those that carry the heat.", "Half of the heat is carried by phonons below 35 cm⁻¹, and nine tenths below 81, in a spectrum that reaches 3228 and whose widest gap runs from 1659 to 3207. Half is carried by free paths of over 3.0 nm, in modes that hold 0.36% of the heat capacity. Half is carried by phonons that are faster than 1.9 km/s, and half by those that live longer than 1.4 ps. These medians follow whichever modes still carry the heat, so more scattering can raise them.", "By frequency, in steps of 50 cm⁻¹ from zero, the shares of the heat are 76, 16, 1, 0, 0, 0, 1 and 1%, with 4% above 400. By branch, counted from the lowest at each wavevector, the first 6 carry 26, 24, 24, 3, 7 and 2%, and the other 126 together 13%.", "These are the 8 modes with the largest shares of the heat on this mesh of 90 wavevectors, each with its number of equivalent wavevectors, its frequency, speed and lifetime, and their joint share: branch 1 at q = (1/3, 0, −1/3), ×2, 20 cm⁻¹, 1.9 km/s, 6.5 ps, 5.5%; branch 3 at q = (0, 0, 1/3), ×2, 35 cm⁻¹, 3.6 km/s, 1.9 ps, 5.5%; branch 3 at q = (1/3, 0, 0), ×2, 32 cm⁻¹, 3.6 km/s, 2.0 ps, 5.2%; branch 3 at q = (0, 1/5, 0), ×2, 37 cm⁻¹, 3.2 km/s, 1.9 ps, 5.1%; branch 2 at q = (0, 0, 1/3), ×2, 23 cm⁻¹, 2.3 km/s, 3.0 ps, 3.8%; branch 2 at q = (1/3, 0, 0), ×2, 22 cm⁻¹, 2.2 km/s, 3.6 ps, 3.6%; branch 1 at q = (1/3, 0, 0), ×2, 19 cm⁻¹, 1.9 km/s, 4.7 ps, 3.5%; branch 3 at q = (1/3, 1/5, 0), ×4, 48 cm⁻¹, 2.7 km/s, 1.2 ps, 3.5%. The modes nearest Γ also stand for the longer waves that the mesh misses, so their shares, and those of the lowest frequencies, depend on the mesh. The four-phonon rates are sampled at random, so the lifetime and share of a mode that is scattered mostly that way can be far off.", "It would be 15% higher without four-phonon scattering, the same with one isotope of each element, and the same by relaxation times, which treat every collision as resisting the flow. Tunnelling between modes gives 85% of it, or 0.92 W/(m K), which is left out of the shares of the heat above. Our own correction for the longest sound waves, which phono3py's mesh samples poorly, gives 4% of the conductivity. In grains of 100 nm, whose walls scatter every phonon, it is 1.08 W/(m K), or 100% as much. That includes 0.92 W/(m K) of tunnelling, which was calculated again with the walls' scattering added to the modes' widths. Of the heat in those grains, tunnelling aside, half is carried below 35 cm⁻¹ and nine tenths below 83, and the lowest three branches carry 74%. Tunnelling isn't calculated again for the mean values without four-phonon scattering and with one isotope of each element, but is held at 0.92 W/(m K).", "By the fitted force constants, the lowest optical mode at Γ is 57 cm⁻¹, moving the atoms mostly along a, with 49% of its kinetic energy on F (33% on F2 and 10% on F3) and 49% on C (13% on C4 and 12% on C6); and the lowest mode of the waves that double the cell, at q = (0, 0, 1/2), is 33 cm⁻¹, with 53% of its kinetic energy on C and 45% on F (18% on F2 and 14% on F3). Under 40 cm⁻¹ the fit can be off by tens of cm⁻¹, and can hide a weak instability. A mode can be low because its atoms are heavy, so these shares needn't show which atom is held most loosely.", "At 600 K its phonons are strongly damped. Heat then also shifts their frequencies, which is left out, and can change the value by a third or more. The widths and the four-phonon share may be too high, and the conductivity too low, since the crystal has stiff bonds, with phonons up to 3228 cm⁻¹, and where such bonds swing, as in a molecular ion, this method can overstate four-phonon scattering. Hydrogen's zero-point motion is large, and its effect on the force constants is left out. In our test, r²SCAN gave LiH 1.5 times its measured conductivity, and NaH 3 times a pressed pellet's.", "A separate calculation of its harmonic spectrum, by frozen waves, found no imaginary mode at its own wavevectors.", "The remaining notes are on the crystal's structure and ground state.", "Its volume ends 5% smaller than in the measured structure from which it began. The calculation leaves out thermal and zero-point expansion."]}, "run_times": {"this_property": ["Drawing of randomly displaced supercells: 6 s on 4 vCPUs (AMD EPYC).", "r²SCAN+rVV10 single point, 74 runs: from 4 s (132 atoms, 2 k-points) to 19 s (220 atoms, 2 k-points) on 16 vCPUs, summing to 10 min.", "r²SCAN DFPT permittivity and Born charges with their ground state (44 atoms, 24 k-points, further k-points of its own for the field's response): 24 s on 16 vCPUs (Intel Xeon).", "phono3py and FourPhonon, phonon Boltzmann transport with three-phonon scattering and randomly sampled four-phonon processes, after a fit of force constants to given forces (44 atoms, 90 three-phonon q-points): 19 min on 16 vCPUs (AMD EPYC).", "Together these used 7.9 vCPU-hours."]}}